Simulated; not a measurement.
{"formula": "Sr2Pd3Sb", "space_group": "R-3m", "property": "Mössbauer parameters", "of": {"nucleus": "121Sb"}, "method": {"name": "r²SCAN", "program": "dft", "known_error": "In our tests its isomer shifts missed 16 measured ones by 0.5 mm/s on average, and its quadrupole couplings missed 83 measured ones of various elements, three of them Sb's, by 10% in the median."}, "notes": ["The parameters are for atoms at rest. Velocities are for the γ ray of 37.13 keV. The coupling is eQVzz, for the ground level's tabulated quadrupole moment Q of −543 mb (Stone, IAEA, INDC(NDS)-0833, 2021).", "The isomer shift is against InSb, from the density at the nucleus by a straight line that is fitted to the measured shifts of 16 sites. In our tests that line put InSb itself at +0.47 mm/s, and not at zero. How well it ranks similar crystals hasn't been tested.", "Spin–orbit coupling is left out, which can move the gradients at and beside Sb. In our tests it moved some heavy elements' by next to nothing, and Bi's in Bi₂Se₃ by over half."], "values": {"sites": {"Sb": {"isomer_shift_mm_per_s": 1.68, "quadrupole_coupling_mm_per_s": -7.01, "Vzz_1e21_V_per_m2": 16.0, "asymmetry": 0, "Vzz_axis": "along c"}}}, "structure": {"cell": {"a": 5.828, "c": 13.408}, "sites": [["Sr", "6c", 0, 0, 0.3757], ["Pd", "9d", 0.5, 0, 0.5], ["Sb", "3a", 0, 0, 0]], "relaxed_in": "r²SCAN", "starting_structure": "a calculated one from the Alexandria database"}, "ground_state": {"method": "r²SCAN", "program": "dft", "energy_above_hull_meV_per_atom": 74, "magnetic_order": "none"}, "notes_on_the_results": {"notes": ["By Löwdin's projections, Sb's valence shell holds 1.44 s and 3.52 p electrons, of which the p orbital along the axis of Vzz holds 1.07 electrons, and the two across it 1.23 each on average. These counts move charge from anions to cations, so they compare only between sites with like neighbours, and to about 0.03 electron. In our tests an imbalance of under 0.2 electron followed the gradient poorly. In a few test crystals an s electron was worth about −19 mm/s of shift, and a p electron +1."]}, "run_times": {"this_property": ["r²SCAN single point with electric field gradients (6 atoms, 15×15×15 k-mesh): 9 s on 16 vCPUs (AMD EPYC).", "r²SCAN single point with electric field gradients (6 atoms, 12×12×12 k-mesh): 22 s on 4 vCPUs (AMD EPYC).", "r²SCAN single point (6 atoms, 9×9×9 k-mesh): 19 s on 4 vCPUs (AMD EPYC).", "Together these used 5.1 vCPU-minutes."]}}